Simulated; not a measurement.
{"material": "amorphous Hf₀.₈Zr₀.₂O₂ on monolayer MoTe₂", "family": "amorphous insulators on monolayer channels", "design": {"channel": "MoTe2", "host": "Hf", "guest": "Zr", "share": 0.2, "nitrogen": 0}, "what": "one cell of amorphous Hf₀.₈Zr₀.₂O₂", "formula": "Hf28Zr7O70", "method": "Quenched from the melt with the learned potential PET-MAD, which also gave the vibrations, and relaxed with its cell in r²SCAN (our DFT code). The gap with vibrations is from one snapshot, so its difference from the gap at rest is noisy. A gap is at Γ. It passes over one filled level for every 20 anions, and up to as many empty ones that are spread over fewer than ten atoms. The optical permittivity is from r²SCAN in VASP.", "check_against_measurements": {"summary": "This method failed its check, against 20 barriers for holes by photoemission on MoS₂ and WS₂ of one or more layers. A change of insulator was 1.31 eV off (root mean square), where 0.5 was allowed and predicting no change gives 1.28. The values were 1.0 eV off, and the worst, one each of TiO₂ and ZnO, 2.5 eV. Three changes of channel on silica were 0.95 eV off, against 0.57. Six conduction edges by internal photoemission were from 0.4 eV too low to 1.4 eV too high. These figures are from before hydrogen was tethered to the anions in the melt. The channel's gap, which the barrier for electrons subtracts, is unchecked, as are the density, the permittivity and the bonds.", "properties": {}}, "caveats": ["By our own rule, a cell is partly crystallised if its cations' strongest Bragg peak is over half a perfect crystal's. Glassy ones have 0.15 to 0.4 of it, and some lie between.", "The hybrid's gaps of these glasses can miss those of real films by about 2 eV either way. Silica's is 9.9 eV against a measured 8.9 (Afanas'ev and Stesmans, 2000)."], "quench_ps": 13.8, "partly_crystallised": false, "density_g_cm3": 8.526, "optical_permittivity_zz": 4.435, "gap_ev": {"r2scan": 4.394, "hse06": 5.502, "dielectric_dependent_pbe0": 6.032, "dielectric_dependent_pbe0_with_vibrations": 5.841}, "cations": {"Hf": {"anions_around": 6.464, "median_bond_angstrom": 2.105}, "Zr": {"anions_around": 7.0, "median_bond_angstrom": 2.165}}, "largest_force_left_ev_angstrom": 0.024, "structure_from_learned_potential": {"lattice_angstrom": [[10.994, 0.0, 0.0], [0.0, 10.994, 0.0], [0.0, 0.0, 10.994]], "sites_fractional": [["O", 0.8413, 0.8975, 0.283], ["O", 0.3085, 0.1888, 0.0764], ["O", 0.1041, 0.3486, 0.1166], ["O", 0.6315, 0.7828, 0.77], ["O", 0.9063, 0.5541, 0.1436], ["O", 0.0487, 0.8588, 0.5109], ["O", 0.9709, 0.1574, 0.1286], ["Zr", 0.3589, 0.4422, 0.4177], ["Hf", 0.4154, 0.8816, 0.4613], ["O", 0.365, 0.5172, 0.5993], ["Hf", 0.4634, 0.3806, 0.6768], ["O", 0.2995, 0.0783, 0.2694], ["O", 0.0679, 0.6946, 0.8335], ["Zr", 0.2552, 0.6362, 0.6866], ["Zr", 0.6523, 0.1682, 0.4499], ["O", 0.0476, 0.3837, 0.5984], ["Hf", 0.9073, 0.0651, 0.7932], ["O", 0.1493, 0.2583, 0.3462], ["O", 0.9917, 0.8098, 0.0379], ["O", 0.974, 0.2476, 0.7771], ["Hf", 0.7902, 0.4389, 0.233], ["Hf", 0.3153, 0.145, 0.9007], ["Hf", 0.1499, 0.1655, 0.1878], ["O", 0.7969, 0.6972, 0.9249], ["O", 0.3213, 0.7367, 0.5285], ["O", 0.3175, 0.3068, 0.553], ["Hf", 0.6622, 0.9344, 0.2494], ["O", 0.8264, 0.8316, 0.5895], ["O", 0.6337, 0.1196, 0.2678], ["O", 0.8608, 0.6007, 0.6949], ["Hf", 0.4122, 0.6447, 0.9932], ["O", 0.6291, 0.4953, 0.1484], ["O", 0.573, 0.5637, 0.9229], ["O", 0.2874, 0.8327, 0.3152], ["Zr", 0.3188, 0.8885, 0.1434], ["O", 0.4286, 0.6862, 0.1687], ["Hf", 0.6735, 0.4636, 0.4884], ["O", 0.765, 0.4443, 0.8474], ["O", 0.7446, 0.9706, 0.8196], ["Hf", 0.1257, 0.8726, 0.9178], ["O", 0.7998, 0.3445, 0.0731], ["O", 0.0054, 0.0345, 0.9399], ["O", 0.7038, 0.9804, 0.4565], ["Zr", 0.9514, 0.9677, 0.142], ["Hf", 0.9628, 0.6326, 0.9857], ["Hf", 0.6398, 0.3961, 0.9866], ["Hf", 0.2993, 0.1567, 0.4373], ["O", 0.1003, 0.6455, 0.5796], ["O", 0.0457, 0.6829, 0.2945], ["O", 0.6658, 0.7709, 0.144], ["Zr", 0.1621, 0.733, 0.414], ["O", 0.5107, 0.5344, 0.3926], ["Hf", 0.9045, 0.4188, 0.7221], ["Hf", 0.6329, 0.1503, 0.8306], ["O", 0.7614, 0.97, 0.0767], ["O", 0.8525, 0.1605, 0.4297], ["O", 0.2962, 0.9647, 0.93], ["O", 0.9527, 0.4052, 0.3313], ["O", 0.8121, 0.3729, 0.5741], ["O", 0.4799, 0.0543, 0.8391], ["O", 0.2002, 0.4709, 0.774], ["O", 0.798, 0.1841, 0.9011], ["Hf", 0.9026, 0.9766, 0.4407], ["Hf", 0.1864, 0.4382, 0.9602], ["O", 0.1265, 0.5781, 0.0667], ["O", 0.0112, 0.9013, 0.7612], ["O", 0.5049, 0.8226, 0.9624], ["O", 0.1562, 0.2638, 0.9071], ["O", 0.3561, 0.4747, 0.9982], ["O", 0.474, 0.0791, 0.4482], ["Hf", 0.5824, 0.6492, 0.2573], ["Zr", 0.9514, 0.2708, 0.9824], ["O", 0.5776, 0.3194, 0.8128], ["O", 0.2701, 0.9871, 0.5101], ["O", 0.5529, 0.237, 0.0362], ["O", 0.738, 0.5758, 0.3554], ["O", 0.6014, 0.5233, 0.6508], ["O", 0.1507, 0.9718, 0.1117], ["Hf", 0.4671, 0.1653, 0.1866], ["O", 0.1337, 0.1685, 0.5506], ["O", 0.6978, 0.3345, 0.3565], ["Hf", 0.0734, 0.5142, 0.2321], ["O", 0.4916, 0.8971, 0.6297], ["Hf", 0.6777, 0.9202, 0.6442], ["O", 0.556, 0.3174, 0.5368], ["O", 0.2201, 0.5373, 0.3532], ["O", 0.0292, 0.0282, 0.3115], ["O", 0.4839, 0.979, 0.158], ["O", 0.6693, 0.1129, 0.6537], ["Hf", 0.9932, 0.2758, 0.4575], ["Hf", 0.6889, 0.8386, 0.969], ["Hf", 0.1712, 0.2849, 0.7048], ["Hf", 0.1331, 0.9901, 0.6291], ["O", 0.5555, 0.8138, 0.3552], ["Hf", 0.6881, 0.6082, 0.7866], ["O", 0.3505, 0.2776, 0.7776], ["O", 0.4032, 0.2897, 0.3175], ["O", 0.9899, 0.4522, 0.9099], ["O", 0.2361, 0.8505, 0.7349], ["O", 0.1959, 0.0994, 0.7607], ["Hf", 0.4145, 0.871, 0.8046], ["O", 0.2616, 0.7644, 0.0131], ["Hf", 0.9728, 0.744, 0.6652], ["O", 0.3848, 0.6841, 0.8079], ["O", 0.9492, 0.054, 0.6136]]}, "structure_after_r2scan": {"lattice_angstrom": [[10.856, 0.273, 0.231], [0.273, 11.096, 0.022], [0.231, 0.022, 10.935]], "sites_fractional": [["O", 0.8476, 0.9019, 0.283], ["O", 0.3099, 0.1823, 0.0687], ["O", 0.107, 0.3455, 0.1172], ["O", 0.6211, 0.7946, 0.7811], ["O", 0.9078, 0.5535, 0.1399], ["O", 0.0501, 0.8585, 0.5079], ["O", 0.9723, 0.1592, 0.123], ["Zr", 0.3638, 0.4407, 0.4181], ["Hf", 0.4115, 0.8785, 0.4616], ["O", 0.3645, 0.5234, 0.5892], ["Hf", 0.4406, 0.3865, 0.6917], ["O", 0.3045, 0.0806, 0.2686], ["O", 0.081, 0.686, 0.8261], ["Zr", 0.2544, 0.6417, 0.6888], ["Zr", 0.6423, 0.1754, 0.4517], ["O", 0.0542, 0.3893, 0.605], ["Hf", 0.902, 0.064, 0.7971], ["O", 0.143, 0.2564, 0.3476], ["O", 0.9951, 0.8055, 0.0363], ["O", 0.9716, 0.2466, 0.7763], ["Hf", 0.7913, 0.4377, 0.233], ["Hf", 0.31, 0.1278, 0.8953], ["Hf", 0.1474, 0.1619, 0.1911], ["O", 0.7997, 0.7066, 0.9197], ["O", 0.3208, 0.74, 0.5279], ["O", 0.305, 0.3114, 0.5522], ["Hf", 0.6666, 0.9369, 0.2516], ["O", 0.8203, 0.8336, 0.5933], ["O", 0.6322, 0.1213, 0.2678], ["O", 0.8617, 0.6035, 0.6964], ["Hf", 0.4044, 0.6367, 0.9992], ["O", 0.629, 0.4979, 0.1511], ["O", 0.5762, 0.5725, 0.9323], ["O", 0.2888, 0.835, 0.3132], ["Zr", 0.3304, 0.8822, 0.1354], ["O", 0.4273, 0.6884, 0.171], ["Hf", 0.6656, 0.469, 0.4918], ["O", 0.7636, 0.4497, 0.8503], ["O", 0.7405, 0.9776, 0.8209], ["Hf", 0.1284, 0.8673, 0.9139], ["O", 0.8011, 0.3473, 0.0709], ["O", 0.0022, 0.0283, 0.9403], ["O", 0.7049, 0.9889, 0.4588], ["Zr", 0.9558, 0.9692, 0.1376], ["Hf", 0.9659, 0.633, 0.9819], ["Hf", 0.6374, 0.4003, 0.9873], ["Hf", 0.2964, 0.1608, 0.4372], ["O", 0.1043, 0.6454, 0.5765], ["O", 0.044, 0.683, 0.2945], ["O", 0.671, 0.7719, 0.1449], ["Zr", 0.1666, 0.7271, 0.4062], ["O", 0.5095, 0.5387, 0.3903], ["Hf", 0.9045, 0.4231, 0.7225], ["Hf", 0.6213, 0.1589, 0.8405], ["O", 0.7621, 0.9688, 0.0765], ["O", 0.8523, 0.1665, 0.4345], ["O", 0.2969, 0.9529, 0.9264], ["O", 0.9522, 0.4098, 0.3327], ["O", 0.8195, 0.3797, 0.5698], ["O", 0.4889, 0.0388, 0.8482], ["O", 0.2447, 0.4536, 0.7761], ["O", 0.7904, 0.1899, 0.8993], ["Hf", 0.9038, 0.9836, 0.4386], ["Hf", 0.1978, 0.4256, 0.9641], ["O", 0.133, 0.5715, 0.0611], ["O", 0.0076, 0.8944, 0.7617], ["O", 0.4917, 0.8151, 0.9765], ["O", 0.1577, 0.2587, 0.9027], ["O", 0.3681, 0.4617, 0.0053], ["O", 0.4726, 0.0858, 0.4555], ["Hf", 0.5846, 0.6529, 0.2575], ["Zr", 0.9522, 0.2706, 0.9771], ["O", 0.5685, 0.3338, 0.8163], ["O", 0.2673, 0.9918, 0.5048], ["O", 0.5596, 0.2331, 0.0293], ["O", 0.7366, 0.5758, 0.3552], ["O", 0.6003, 0.5363, 0.6557], ["O", 0.1545, 0.9695, 0.111], ["Hf", 0.4681, 0.1621, 0.1809], ["O", 0.1247, 0.1676, 0.5548], ["O", 0.6978, 0.3374, 0.3593], ["Hf", 0.0736, 0.5154, 0.2316], ["O", 0.4912, 0.8944, 0.6259], ["Hf", 0.6711, 0.9351, 0.6455], ["O", 0.5438, 0.3326, 0.5411], ["O", 0.2241, 0.5356, 0.3454], ["O", 0.0304, 0.0325, 0.3073], ["O", 0.4941, 0.9781, 0.1533], ["O", 0.6571, 0.1237, 0.6553], ["Hf", 0.9831, 0.2846, 0.4655], ["Hf", 0.6811, 0.8444, 0.9735], ["Hf", 0.1708, 0.2748, 0.7023], ["Hf", 0.1298, 0.9856, 0.6276], ["O", 0.5605, 0.8164, 0.3568], ["Hf", 0.6843, 0.6165, 0.7879], ["O", 0.3613, 0.2392, 0.76], ["O", 0.4064, 0.2874, 0.3147], ["O", 0.0006, 0.4525, 0.9007], ["O", 0.2401, 0.8458, 0.7335], ["O", 0.1857, 0.0875, 0.7619], ["Hf", 0.423, 0.8582, 0.805], ["O", 0.2559, 0.76, 0.0172], ["Hf", 0.9689, 0.746, 0.6622], ["O", 0.3878, 0.6751, 0.8105], ["O", 0.9426, 0.0506, 0.6161]]}, "run_times": ["r²SCAN and HSE06 on the channel in our DFT code, 2 runs (3 to 12 atoms): 17 to 235 s each on 16 vCPUs (AMD EPYC, Intel Xeon).", "melt, quench and vibrations of the glass with PET-MAD, 6 runs (105 atoms): 1,433 to 2,146 s each on 4 vCPUs (AMD EPYC).", "r²SCAN relaxation of the glass in our DFT code, 6 runs (105 atoms): 159 to 619 s each on 16 vCPUs (AMD EPYC, Intel Xeon).", "levels of the glass in our DFT code, once with HSE06 and twice with dielectric-dependent PBE0, 6 runs (105 atoms): 418 to 557 s each on 16 vCPUs (AMD EPYC).", "melt and quench of the film with PET-MAD, 16 runs (147 atoms): 833 to 2,819 s each on 4 vCPUs (AMD EPYC, Intel Xeon).", "relaxation of the sheet on the film with PET-MAD and D3, 16 runs (183 atoms): 457 to 833 s each on 4 vCPUs (AMD EPYC).", "r²SCAN+rVV10 relaxation of the stack in our DFT code, 16 runs (183 atoms): 135 to 378 s each on 16 vCPUs (AMD EPYC, Intel Xeon)."]}